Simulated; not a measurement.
{"formula": "Al4SiO8", "space_group": "C2/m", "property": "lattice thermal conductivity", "of": {"temperature_K": 300}, "method": {"name": "the phonons' Boltzmann equation with three-phonon, four-phonon and isotope scattering, and wave-like tunnelling between branches, on forces from r²SCAN", "program": "The DFT code, phono3py 4.13 and FourPhonon 1.3, with our own scripts for the force constants", "known_error": "In our test of r²SCAN near 300 K on 44 crystals that are bonded in three dimensions, it lay typically 13% above single crystals' measured values and 50% above polycrystals', and one in ten was off by a factor of 2."}, "notes": ["The crystal is taken as perfectly ordered, and any mixing of its elements on one kind of site, as in a solid solution, would usually lower the conductivity, and greatly if their masses differ widely.", "The conductivity is a mean over directions, for the perfect lattice as it is at 0 K, whether or not that survives to this temperature.", "The force constants were fitted to the forces in 108 randomly displaced supercells, with Born charges found by perturbation theory with r²SCAN.", "The strongest bonds set the cubic forces' share, which says little of a loosely held atom.", "The carriers' medians are weighted by the heat that each mode carries, and that of the free path needn't be the product of the other two. These medians follow whichever modes still carry the heat, so more scattering can raise them.", "The carriers' speed along a direction is only its part that way, and the figures that name no direction are of the mean.", "Branches are counted from the lowest at each wavevector.", "The phonons' mesh has 510 wavevectors, and a listed mode's share of the heat is that of all its equivalent wavevectors together. The modes nearest Γ also stand for the longer waves that the mesh misses, so their shares, and those of the lowest frequencies, depend on the mesh.", "Tunnelling between branches is in the conductivity, and is left out of the shares of the heat and of the medians.", "The grains' walls are taken to scatter every phonon. The values by axis within one grain have the bulk crystal's tunnelling.", "An element's sites are numbered in the order in which the structure lists them.", "Wavevectors q are in the reciprocal axes of the conventional cell.", "The remaining notes are on the crystal's structure and ground state.", "The gap in r²SCAN is typically 20 to 30% too narrow, by our tests."], "structure": {"cell": {"a": 11.779, "b": 2.854, "c": 9.036, "beta": 125.56}, "sites": [["Al", "4i", 0.2415, 0, 0.6399], ["Al", "4i", 0.4611, 0, 0.2804], ["Si", "2a", 0, 0, 0], ["O", "4i", 0.1116, 0, 0.6974], ["O", "4i", 0.1577, 0, 0.2116], ["O", "4i", 0.3558, 0, 0.5391], ["O", "4i", 0.4427, 0, 0.0728]], "relaxed_in": "r²SCAN", "starting_structure": "a calculated one from the Open Quantum Materials Database"}, "values": {"conductivity_W_per_m_K": 28, "conductivity_by_axis_W_per_m_K": {"a": 17, "b": 41, "c": 23}, "principal_conductivities_W_per_m_K": [17, 25, 41], "isotopically_pure_conductivity_W_per_m_K": 28, "conductivity_in_100_nm_grains_W_per_m_K": 17, "conductivity_by_axis_within_one_100_nm_grain_W_per_m_K": {"a": 9.5, "b": 28, "c": 12}, "frequency_below_which_heat_is_carried_in_100_nm_grains_cm-1": {"50%": 196, "90%": 381}, "percent_of_heat_by_the_lowest_three_branches_in_100_nm_grains": 53, "lattice_thermal_diffusivity_mm2_per_s": 10, "isochoric_heat_capacity_MJ_per_m3_K": 2.7, "heat_carriers": {"median_free_path_nm": 50, "median_speed_km_per_s": 5.3, "median_lifetime_ps": 8.7, "percent_of_heat_capacity_that_carries_half_the_heat": 1.5}, "heat_carriers_along_the_best_direction": {"median_speed_km_per_s": 4.2, "median_lifetime_ps": 5.8, "percent_of_heat_capacity_that_carries_half_the_heat": 2.3}, "heat_carriers_along_the_worst_direction": {"median_speed_km_per_s": 3.7, "median_lifetime_ps": 11, "percent_of_heat_capacity_that_carries_half_the_heat": 0.38}, "frequency_below_which_heat_is_carried_cm-1": {"50%": 141, "90%": 329}, "percent_of_heat_by_frequency_cm-1": {"0 to 50": 6, "50 to 100": 25, "100 to 150": 20, "150 to 200": 16, "200 to 250": 11, "250 to 300": 7, "300 to 350": 5, "350 to 400": 3, "400 to 450": 2, "over 450": 4}, "percent_of_heat_by_branch": {"1": 21, "2": 25, "3": 21, "4": 4, "5": 6, "6": 3, "7 to 39": 19}, "modes_that_carry_the_most_heat": [{"branch": 3, "at": "q = (0, 0, 1/5)", "equivalent_wavevectors": 2, "frequency_cm-1": 97, "speed_km_per_s": 10, "lifetime_ps": 40, "percent_of_heat": 4.0}, {"branch": 2, "at": "q = (0, 1/17, 0)", "equivalent_wavevectors": 2, "frequency_cm-1": 41, "speed_km_per_s": 6.1, "lifetime_ps": 140, "percent_of_heat": 3.3}, {"branch": 2, "at": "q = (1/3, 0, −1/5)", "equivalent_wavevectors": 2, "frequency_cm-1": 58, "speed_km_per_s": 5.9, "lifetime_ps": 67, "percent_of_heat": 2.4}, {"branch": 1, "at": "q = (0, 1/17, 1/5)", "equivalent_wavevectors": 4, "frequency_cm-1": 65, "speed_km_per_s": 5.7, "lifetime_ps": 40, "percent_of_heat": 2.0}, {"branch": 3, "at": "q = (1/3, 0, 0)", "equivalent_wavevectors": 2, "frequency_cm-1": 100, "speed_km_per_s": 8.8, "lifetime_ps": 25, "percent_of_heat": 1.8}, {"branch": 1, "at": "q = (1/3, 0, −1/5)", "equivalent_wavevectors": 2, "frequency_cm-1": 49, "speed_km_per_s": 4.9, "lifetime_ps": 74, "percent_of_heat": 1.8}, {"branch": 3, "at": "q = (1/3, 1/17, 0)", "equivalent_wavevectors": 4, "frequency_cm-1": 128, "speed_km_per_s": 9.4, "lifetime_ps": 13, "percent_of_heat": 1.8}, {"branch": 3, "at": "q = (0, 1/17, 1/5)", "equivalent_wavevectors": 4, "frequency_cm-1": 118, "speed_km_per_s": 9.9, "lifetime_ps": 12, "percent_of_heat": 1.7}], "heat_capacity_weighted_anharmonic_linewidth_percent_of_frequency": 1.0, "cubic_forces_at_classical_thermal_displacements_percent_of_harmonic": 11, "four_phonon_percent_of_heat_carrying_phonons_scattering": 3, "tunnelling_percent_of_conductivity": 2}, "ground_state": {"method": "r²SCAN", "program": "dft", "energy_above_hull_meV_per_atom": 61, "magnetic_order": "none"}, "notes_on_the_results": {"notes": ["The direction of the lowest principal value lies 3° from a.", "The conductivity would be 4% higher without four-phonon scattering, and 1% lower in the relaxation-time approximation.", "Our own correction for the longest sound waves, which phono3py's mesh samples poorly, gives 13% of the conductivity.", "Tunnelling isn't calculated again for the mean values without four-phonon scattering, with one isotope of each element and in grains, but is held at 0.55 W/(m K).", "By the fitted force constants, the lowest optical mode at Γ is 183 cm⁻¹, moving the atoms mostly along b, with 63% of its kinetic energy on Al (59% on Al2) and 37% on O (31% on O1); and the lowest mode of the waves that double the cell, at the zone-boundary point q = (1, 0, 0), is 108 cm⁻¹, with 64% of its kinetic energy on O (24% on O1 and 19% on O4), 20% on Si and 16% on Al (12% on Al2).", "A separate calculation of its harmonic spectrum, by frozen waves, found no imaginary mode at its own wavevectors."]}, "run_times": {"this_property": ["Drawing of randomly displaced supercells: 2 s on 4 vCPUs (Intel Xeon).", "r²SCAN single point, 111 runs: from 4 s (39 atoms, 2×2×2 k-mesh) to 73 s (65 atoms, 12 k-points) on 4 vCPUs, summing to 31 min.", "r²SCAN single point (65 atoms, 2×2×2 k-mesh): 6 s on 16 vCPUs (AMD EPYC).", "r²SCAN DFPT permittivity and Born charges with their ground state (13 atoms, 80 k-points, further k-points of its own for the field's response): 5 s on 16 vCPUs (AMD EPYC).", "phono3py and FourPhonon, phonon Boltzmann transport with three-phonon scattering and randomly sampled four-phonon processes, after a fit of force constants to given forces (13 atoms, 510 three-phonon q-points): 5.9 min on 16 vCPUs (AMD EPYC).", "Together these used 3.7 vCPU-hours."]}}